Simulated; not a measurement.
{"formula": "Mg3Hf2NbN6", "space_group": "C2/m", "property": "orbital make-up of the electronic states", "method": {"name": "r²SCAN, with Löwdin's projections of the states", "program": "our DFT code", "known_error": "In our tests on 61 crystals, our DFT code and VASP agreed within 0.05 eV on a centre and 1 point on a share nine times in ten, but another choice of orbitals often changes a share by 10 to 60% of itself, and typically moves a centre by 0.1 eV, or by 0.3 for an early metal's d and 0.7 for a metal's p."}, "notes": ["Our DFT code projects the states on free atoms' orbitals, made orthogonal by Löwdin's method, and our own script averages over energy, so counts and shares are approximate.", "A shell's centre is the mean energy of the middle 80% of its filled states, over all its element's atoms, and its marks are the means around their 10% and 90% points. Its count includes its share of the bonds, so a formally empty shell has one too.", "What a shell has below the lowest energy that is counted, as in the 2s bands of N, O and F, is left out, so its count can be short.", "Energies are from the Fermi level, and states are counted down to −12 eV. A shell may have gaps between its marks, so its centre is a mean and needn't be a level. Weight in a distant band can pull a mark far out, and the centre too.", "Densities of states are of both spins, and are converged to about 5%, except beside narrow peaks and in dips. Those at the Fermi level are averaged over about 0.1 eV, so beside a steep edge they take in its tail.", "The rest of the states lies in shells that aren't named, such as most elements' outer s, or in no orbital, as between the atoms. Most metals' empty p shells aren't projected on, so their neighbours' counts and shares take in part of that weight.", "These states are calculated without spin–orbit coupling, which would split Hf 5d."], "values": {"filled_shells": {"Hf 5d": {"electrons_per_atom": 2.1, "centre_eV": -5.12, "lower_mark_eV": -6.9, "upper_mark_eV": -2.9}, "Nb 4d": {"electrons_per_atom": 3.1, "centre_eV": -4.86, "lower_mark_eV": -7.0, "upper_mark_eV": -0.6}, "N 2p": {"electrons_per_atom": 4.4, "centre_eV": -4.48, "lower_mark_eV": -6.6, "upper_mark_eV": -2.7}}, "states_at_the_fermi_level_per_eV_per_atom": 0.16, "mean_states_per_eV_per_atom_in_ranges_from_the_fermi_level": {"−1.5 to 0 eV": 0.056, "−0.3 to 0 eV": 0.15, "0 to 0.3 eV": 0.2, "0 to 1.5 eV": 0.26}, "shares_at_the_fermi_level_percent": {"Nb 4d": 49, "N 2p": 26, "Hf 5d": 17, "the rest": 7}, "states_at_the_fermi_level_per_eV_per_atom_of_its_element": {"Hf 5d": 0.17, "Nb 4d": 0.95, "N 2p": 0.084}}, "structure": {"cell": {"a": 13.67, "b": 3.136, "c": 6.282, "beta": 103.09}, "sites": [["Mg", "2a", 0, 0, 0], ["Mg", "4i", 0.3344, 0, 0.6684], ["Hf", "4i", 0.3345, 0, 0.1676], ["Nb", "2c", 0, 0, 0.5], ["N", "4i", 0.1617, 0, 0.5843], ["N", "4i", 0.1685, 0, 0.0768], ["N", "4i", 0.4988, 0, 0.2579]], "relaxed_in": "r²SCAN", "starting_structure": "a calculated one from the Alexandria database"}, "ground_state": {"method": "r²SCAN", "program": "our DFT code", "energy_above_hull_meV_per_atom": 56, "magnetic_order": "none"}, "notes_on_the_results": {"notes": ["Within 1.5 eV of the Fermi level the density of states, per eV and atom and averaged over about 0.1 eV, is highest (0.33) at +0.85 eV. Unaveraged, it is under 0.002, as in a gap or a very light band, from about −1.88 to −1.03 eV.", "The remaining notes are on the crystal's structure and ground state.", "The ground state's Fermi level lies about 1.1 eV above a gap of about 0.8 eV, with 1 electron between them for every 12 atoms."]}, "run_times": {"this_property": ["Our DFT code, r²SCAN single point with density of states (12 atoms, 864 k-points, 4,851-point k-mesh for the density of states): 70 s on 16 vCPUs (AMD EPYC)."]}}